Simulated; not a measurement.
{"formula": "CaFe5P3", "space_group": "Cmcm", "property": "relaxed structure and formation energy", "method": {"name": "r²SCAN", "program": "dft", "known_error": "On magnetic metals in our tests, it missed measured formation enthalpies by 0.08 eV per atom and volumes by 2% on average. Its competing phases and elements may have used any of our builds. Put on one zero, their energies agreed within 0.13 meV per atom in nine of ten, but about one magnetic run in fifty ended in another state."}, "notes": ["A learned potential took the relaxation's first steps, and DFT finished it. No distortion of lower symmetry was looked for, except any that an order of spins or orbitals brings, so the crystal may be unstable against one.", "The hull is built from a list of measured and predicted phases of these elements, in the same method. Most of those were relaxed by a learned potential and then loosely by DFT, which in a few left the potential's cell as it was.", "In our tests the cohesive energies of 22 transition metals missed by 0.4 eV per atom on average, and a compound carries its elements' errors in proportion.", "The states at the Fermi level are averaged over about 0.1 eV.", "A label such as Fe1 counts that element's sites, in the structure's order.", "Our list of phases has no other structure of this formula, so none was compared.", "r²SCAN puts the magnetic metals Cr, Fe and Co too low in energy beside many of their compounds, so one that has been made can seem unstable, most of all where that element is among its competing phases. In our tests, the formation energies of CoSb, Co₂P, Zr₂Co, HfCo₂, FeGe, FeSi and Cr₃Si lay about 0.1 to 0.2 eV per atom above measured ones, but those of Pt's alloys with Cr or Fe (CrPt₃, FePt, FePt₃ and Fe₃Pt) lay about as far below.", "r²SCAN can give a metal moments that are too large, or that the real one lacks, and can choose the wrong order."], "caution": "Some of these results are doubtful; see the notes after them.", "values": {"formation_energy_eV_per_atom": -0.496, "energy_above_hull_meV_per_atom": 42, "cohesive_energy_eV_per_atom": 4.45, "band_gap_eV": 0.0, "states_at_fermi_level_per_eV_per_atom": 0.4, "unenhanced_sommerfeld_coefficient_mJ_per_K2_per_mol_of_atoms": 0.95, "density_g_per_cm3": 5.47, "volume_Å3_per_atom": 13.91, "magnetic_order": "antiferromagnetic", "kind_of_order_is_decided_in_this_method": true, "net_moment_μB_per_formula_unit": 0.0, "dimensions_of_bonding": 3, "is_polar": false, "nearest_neighbours_Å": {"Fe–P": 2.24, "Fe–Fe": 2.38, "Ca–P": 2.95}, "neighbours": {"Ca": "7 P (4 at 2.95, 2 at 3.17 and 1 at 3.43 Å) and 14 Fe at 3.34 to 3.56 Å", "Fe1": "6 Fe (2 at 2.40 and 4 at 2.56 Å) and 4 P at 2.42 Å [2 more P at 3.18 Å]", "Fe2": "4 P (1 at 2.24, 1 at 2.34 and 2 at 2.37 Å) and 5 Fe (1 at 2.40, 2 at 2.63 and 2 at 2.66 Å) [FeP₄ tetrahedron, angles 102 to 113°]", "Fe3": "4 P (3 at 2.34 and 1 at 2.38 Å) and 5 Fe (1 at 2.38, 2 at 2.56 and 2 at 2.66 Å)", "P1": "6 Fe at 2.34 Å and 3 Ca (2 at 3.17 and 1 at 3.43 Å)", "P2": "7 Fe at 2.24 to 2.42 Å and 2 Ca at 2.95 Å"}, "shortest_distances_of_other_pairs_Å": {"Ca–Ca": 3.7}, "lowest_mixture_of_other_formulas": [{"formula": "CaFe2P2", "space_group": "I4/mmm", "share_of_atoms": 0.556, "formation_energy_eV_per_atom": -0.757, "structure_is_from": "the Materials Project"}, {"formula": "Fe3P", "space_group": "I-4", "share_of_atoms": 0.444, "formation_energy_eV_per_atom": -0.264, "structure_is_from": "the Materials Project"}], "energy_above_that_mixture_meV_per_atom": 42}, "structure": {"cell": {"a": 3.697, "b": 11.995, "c": 11.292}, "sites": [["Ca", "4c", 0, 0.1633, 0.25], ["Fe", "4a", 0, 0, 0], ["Fe", "8f", 0, 0.1928, 0.5563], ["Fe", "8f", 0, 0.443, 0.1444], ["P", "4c", 0, 0.8776, 0.25], ["P", "8f", 0, 0.3792, 0.5511]], "relaxed_in": "r²SCAN", "before_relaxation": {"source": "a calculated one from the Alexandria database", "space_group": "Cmcm", "cell": {"a": 3.739, "b": 12.037, "c": 10.627}, "sites": [["Ca", "4c", 0, 0.1786, 0.25], ["Fe", "4a", 0, 0, 0], ["Fe", "8f", 0, 0.1889, 0.56], ["Fe", "8f", 0, 0.4618, 0.1376], ["P", "4c", 0, 0.8974, 0.25], ["P", "8f", 0, 0.3676, 0.5447]]}}, "notes_on_the_results": {"notes": ["Through its 7 P, Ca shares faces with 2 Ca, edges with 14 Fe, and corners with 4 Ca and 18 Fe. Through its 4 P, Fe1 shares edges with 2 Ca and 8 Fe, and corners with 4 Ca and 8 Fe (Fe–P–Fe 127 to 134°). Through its 4 P, Fe2 shares edges with 3 Ca and 5 Fe, and corners with 3 Ca and 13 Fe (Fe–P–Fe 102 to 152°). Through its 4 P, Fe3 shares edges with 3 Ca and 6 Fe, and corners with 4 Ca and 10 Fe (Fe–P–Fe 105 to 152°).", "The formation energy is relative to fcc Ca, ferromagnetic bcc Fe and black P (measured enthalpies usually start from red P or else from white P, which lies higher).", "In its magnetic order, a distortion strains the crystal by up to 0.5% and shifts atoms by up to 0.09 Å, which is averaged out in the structure that is given."]}, "run_times": {"relaxation_and_ground_state": ["The learned potential PET-OMat, first guess at the structure, which DFT may not use (18 atoms): 11 s on 4 vCPUs (AMD EPYC).", "r²SCAN single point, 2 runs (18 atoms): 12 s (180 k-points, light settings) and 18 s (48 k-points, spin-polarised) on 4 vCPUs (AMD EPYC).", "r²SCAN single point, 37 runs (spin-polarised): from 8 s (18 atoms, 180 k-points, light settings) to 1.8 min (72 atoms, 120 k-points) on 16 vCPUs, summing to 16 min.", "r²SCAN relaxation, 9 runs (spin-polarised): from 20 s (18 atoms, 180 k-points, 3 steps) to 3.6 min (18 atoms, 180 k-points, 11 steps) on 16 vCPUs (AMD EPYC), summing to 13 min.", "r²SCAN single point with band energies (36 atoms, 240 k-points, bands at 171 k-points, spin-polarised): 2.4 min on 16 vCPUs (AMD EPYC).", "Together these used 8.4 vCPU-hours."]}}